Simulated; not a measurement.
{"formula": "ZnO2", "space_group": "Pa-3", "property": "infrared spectrum", "method": {"name": "r²SCAN, from the harmonic vibrations at Γ and the Born charges", "program": "dft", "known_error": "In our tests of r²SCAN on 200 measured infrared and Raman lines of 41 crystals, half of the frequencies were within 1.6% and nine in ten within 7%, soft ones worst, but no intensity was compared with a measurement."}, "notes": ["By symmetry, the optical modes are Ag + Eg + 3Tg, seen in Raman spectra alone; 5Tu, seen in infrared spectra alone; and 2Au + 2Eu, seen in neither.", "The lines are at their harmonic, transverse frequencies. Stability away from Γ wasn't calculated. Only some are described one by one, mostly the strongest. Intensities are areas, averaged over directions and for a mole of the formula as it's written. A relative one has the largest as 100, and is null where symmetry forbids the line. Only the main shares of the kinetic energy are given. A line with no motion named may still stretch bonds.", "The remaining notes are on the crystal's structure and ground state.", "The gap in r²SCAN is typically 20 to 30% too narrow, by our tests."], "caution": "The crystal's structure or ground state is in some doubt; see the notes after the results.", "structure": {"cell": {"a": 4.873}, "sites": [["Zn", "4a", 0, 0, 0], ["O", "8c", 0.4122, 0.4122, 0.4122]], "relaxed_in": "r²SCAN", "starting_structure": "a calculated one from the Materials Project"}, "values": {"infrared_active_lines": 5, "strongest_line_cm-1": 263, "its_intensity_km_per_mol": 602, "total_intensity_km_per_mol": 760, "highest_polar_longitudinal_frequency_cm-1": 457, "lines": [{"frequency_cm-1": 132, "symmetry": "Eu", "relative_intensity": null, "raman_active": false, "kinetic_energy": "Zn 89%"}, {"frequency_cm-1": 196, "symmetry": "Tu", "relative_intensity": 2, "raman_active": false, "kinetic_energy": "Zn 92%"}, {"frequency_cm-1": 263, "symmetry": "Tu", "relative_intensity": 100, "raman_active": false, "kinetic_energy": "O 63%, Zn 37%", "motion": "shifts O₂ groups"}, {"frequency_cm-1": 340, "symmetry": "Tu", "relative_intensity": 18, "raman_active": false, "kinetic_energy": "O 89%", "motion": "shifts O₂ groups"}, {"frequency_cm-1": 421, "symmetry": "Tu", "relative_intensity": 5, "raman_active": false, "kinetic_energy": "O 96%", "motion": "shifts O₂ groups"}, {"frequency_cm-1": 882, "symmetry": "Ag", "relative_intensity": null, "raman_active": true, "kinetic_energy": "O 100%", "motion": "stretches O–O"}], "all_absorbing_lines_cm-1": [132, 196, 263, 340, 421], "their_relative_intensities": [1, 2, 100, 18, 5]}, "ground_state": {"method": "r²SCAN", "program": "dft", "energy_above_hull_meV_per_atom": 213, "magnetic_order": "none"}, "notes_on_the_results": {"notes": ["The Born charges, as means over directions and each element's atoms, are 2.34 for Zn and −1.17 for O. A flat surface's strongest phonon polariton, at which the permittivity is −1, lies at 440 cm⁻¹.", "The remaining notes are on the crystal's structure and ground state.", "Learned potentials relaxed some other structures of this formula and put them higher, and DFT didn't calculate them, so one may still be lower."]}, "run_times": {"this_property": ["r²SCAN DFPT Γ-point phonons, permittivity and Born charges with their ground state (12 atoms, 5×5×5 k-mesh): 26 s on 16 vCPUs (AMD EPYC)."]}}